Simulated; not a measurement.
{"formula": "PdGa5", "space_group": "I4/mcm", "property": "surface energy and work function", "of": {"face": "(1 0 1)", "termination": "half a plane of Ga, with Ga at 1.16 Å beneath it as cut"}, "method": {"name": "r²SCAN on a slab", "program": "dft", "known_error": "In our r²SCAN tests, work functions were 0.2 eV too low on average and up to 0.7 (37 faces of 16 crystals), and five elements' mean surface energies within 21% of measurement; compounds' are untested."}, "notes": ["The surface stress is rough: in our test on one face of a metal, it went from 0.8 to 1.9 N/m with the mesh and the thickness.", "The cut leaves half of one plane on each side, and a face that ends in a whole plane can have very different values.", "The cut breaks 26.3 Ga–Ga (2.64 to 2.90 Å) and 13.1 Pd–Ga (2.48 to 2.70 Å) bonds per nm², for the two new faces together.", "The slab is bare and stoichiometric. A learned potential (PET-OMat) chose its cut and starting positions, from which r²SCAN relaxed it. A reconstruction may have been missed, and no other thickness was tried."], "caution": "Some of these results are doubtful; see the notes after them.", "values": {"surface_energy_J_per_m2": 0.8, "work_function_eV": 4.24, "tensile_surface_stress_averaged_over_directions_N_per_m": 0.0, "outer_atoms_move_out_from_slab_middle_A": {"Ga": {"least": -0.46, "greatest": -0.06}}}, "structure": {"cell": {"a": 6.434, "c": 9.916}, "sites": [["Pd", "4a", 0, 0, 0.25], ["Ga", "4c", 0, 0, 0], ["Ga", "16l", 0.1453, 0.6453, 0.1395]], "relaxed_in": "r²SCAN", "starting_structure": "a measured one from the Crystallography Open Database", "slab": {"atoms": 48, "thickness_A": 10.8, "surface_cell": {"a": 6.43, "b": 11.82, "gamma": 90.0}}}, "ground_state": {"method": "r²SCAN", "program": "dft", "energy_above_hull_meV_per_atom": 12, "magnetic_order": "none"}, "notes_on_the_results": {"notes": ["Relaxing moves Ga atoms by up to 1.6 Å, so the values are of a face that has rearranged, and may no longer end as it was cut.", "Another cut of this face gives 0.82 J/m², as the mean of its two sides."]}, "run_times": {"this_property": ["The learned potential PET-OMat, first guess at the structure, which DFT may not use (12 atoms): 8 s on 4 vCPUs (AMD EPYC).", "The learned potential PET-OMat, screening and relaxations of candidate slabs, 3 runs (at most 112 atoms): from 80 s (1 face) to 4.0 min (13 faces) on 16 vCPUs, summing to 6.7 min.", "r²SCAN relaxation in a fixed cell, 6 runs (cell with vacuum): from 34 s (36 atoms, 36 k-points, 5 steps) to 3.8 min (72 atoms, 18 k-points, 8 steps) on 16 vCPUs (AMD EPYC), summing to 11 min.", "r²SCAN single point, 11 runs: from 28 s (12 atoms, 1,134 k-points) to 3.0 min (72 atoms, 45 k-points, cell with vacuum) on 16 vCPUs (AMD EPYC), summing to 13 min.", "Together these used 8.2 vCPU-hours.", "These runs were for 6 cuts of its faces together."]}}